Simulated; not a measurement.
{"material": "amorphous Si₃₅Zr₁₅Te₅₀ oxide", "nominal_atomic_percent": {"O": 66.67, "Si": 11.67, "Te": 16.67, "Zr": 5.0}, "how_its_cells_were_made": "The learned potential PET-MAD-S 1.6 cooled 6 melts of about 101 atoms (starting temperature 3600 to 4100 K) at 80 to 90 K/ps, with its pressure corrected to DFT's, to 45% of their starting temperature, and then to 300 K in a few ps. VASP, in r²SCAN+rVV10 without spin, then relaxed each glass's atoms and volume at 0 K. Springs kept the hot anions from pairing. So fast a quench leaves more disorder than a real glass has, and the composition may really crystallise or unmix.", "cell": "Number 5 of 6. One cell's values scatter about the glass's.", "atoms_in_the_cell": {"O": 66, "Si": 11, "Te": 17, "Zr": 5}, "structure": {"method": "A learned potential's quench, last relaxed in r²SCAN+rVV10 by our DFT code.", "cubic_cell_side_angstrom": 11.447, "positions_angstrom": {"O": [[6.86, 6.19, 3.78], [2.36, 4.09, 6.01], [10.06, 4.53, 9.42], [9.81, 10.73, 4.15], [6.09, 8.63, 2.39], [6.12, 5.88, 6.3], [6.23, 8.33, 5.19], [3.91, 9.81, 3.84], [4.4, 3.36, 0.18], [9.34, 0.11, 10.87], [1.28, 6.26, 11.13], [8.26, 9.33, 0.86], [6.25, 10.94, 7.29], [4.24, 5.62, 9.91], [8.71, 9.92, 6.4], [11.25, 10.15, 1.94], [7.51, 5.17, 10.26], [4.56, 7.73, 7.84], [4.02, 11.02, 0.65], [8.75, 7.47, 10.04], [8.13, 0.94, 5.53], [7.27, 6.75, 0.8], [10.56, 0.39, 6.4], [10.01, 2.65, 4.34], [4.97, 4.33, 4.55], [1.64, 9.78, 11.11], [3.23, 5.98, 1.12], [1.22, 1.79, 7.3], [7.1, 3.32, 0.66], [4.23, 0.67, 5.65], [2.6, 8.58, 6.05], [4.38, 7.4, 3.85], [0.84, 3.87, 3.81], [6.11, 7.57, 10.01], [8.38, 2.55, 9.94], [5.91, 1.15, 10.64], [4.83, 3.67, 7.16], [0.98, 6.19, 5.16], [0.86, 1.36, 4.7], [8.58, 0.62, 8.18], [9.18, 2.98, 7.29], [2.14, 8.45, 1.71], [11.37, 8.52, 6.28], [2.47, 9.81, 8.66], [10.85, 8.23, 11.4], [10.35, 8.17, 3.63], [9.44, 3.82, 1.91], [1.02, 0.68, 0.32], [10.15, 5.7, 0.27], [2.21, 6.85, 8.42], [11.05, 10.04, 9.29], [8.0, 9.83, 9.21], [6.17, 10.52, 4.09], [9.76, 5.42, 4.07], [8.44, 7.09, 5.85], [2.48, 3.63, 9.22], [2.86, 5.38, 3.61], [0.91, 9.75, 4.21], [1.48, 10.84, 6.42], [7.12, 3.48, 5.82], [4.93, 10.18, 9.45], [1.52, 3.34, 0.62], [10.46, 5.54, 6.95], [0.08, 1.86, 2.31], [3.82, 1.03, 8.28], [10.59, 2.53, 11.32]], "Si": [[9.3, 11.22, 5.61], [5.34, 8.88, 3.88], [7.39, 6.73, 10.58], [5.73, 4.31, 6.0], [0.66, 0.79, 6.21], [1.77, 4.84, 4.72], [1.18, 9.36, 5.78], [10.89, 9.68, 3.49], [0.09, 2.46, 3.79], [0.45, 2.15, 0.77], [6.96, 6.85, 5.28]], "Te": [[7.86, 7.99, 2.1], [4.64, 0.15, 3.93], [5.56, 10.81, 11.16], [1.66, 10.49, 1.43], [1.56, 6.69, 1.62], [4.75, 5.66, 3.16], [9.77, 1.35, 9.53], [9.04, 4.83, 7.89], [8.76, 3.93, 3.62], [7.54, 1.88, 7.09], [3.08, 6.91, 6.81], [10.91, 6.68, 10.32], [5.99, 3.09, 10.64], [4.16, 10.77, 7.66], [1.26, 10.89, 9.57], [4.15, 7.45, 9.74], [7.3, 9.38, 7.56]], "Zr": [[9.44, 9.54, 10.62], [9.03, 3.98, 11.38], [10.47, 6.91, 5.34], [2.96, 2.85, 7.52], [2.81, 4.43, 10.98]]}}, "density": {"method": "The volume that VASP's r²SCAN+rVV10 gave after the learned potential's quench.", "known_error": "It was 4% from the measured density (root mean square) in 45 oxide glasses and dense films.", "g_per_cm3": 4.42}, "thermal_conductivity": {"method": "Calculated by the harmonic theory of Allen and Feldman, in r²SCAN+rVV10 without spin, by our plane-wave PAW DFT code. That relaxed the cell's atoms again at its volume, to 0.003 eV/Å, and found its force constants by perturbation theory, at 500 eV and Γ. They were interpolated to 4×4×4 wavevectors, with the long-ranged forces of the Born charges. A mode's diffusivity sums its couplings to the others by the heat flux, and we gave that sum's delta function a Gaussian's standard deviation of 1.1 meV, which is four spacings of the lower half of the modes. The modes have Bose–Einstein statistics, and the structure is frozen at every temperature. Anharmonicity, the long free paths of sound waves, any electrons' heat and a film's interfaces are left out.", "known_error": "It usually reads low, and it failed its check on films. For about 55 bulk oxide glasses at room temperature, it gave a median 0.8 of the measured value, and 0.65 to 1.1 for eight in ten. About a quarter of those were measured as diffusivities, which we multiplied by our own heat capacities. For 19 oxide and nitride films the median was 0.8 too, but that range was 0.5 to 1.6, and it predicted the changes between one laboratory's films no better than assuming none. In–Zn and In–Ga–Zn oxides read 0.45 to 0.75, and no oxide of Hf or Zr could be checked. Other temperatures are nearly unchecked, and the cold values can be much lower still, as Si₃N₄'s was at 100 K.", "at_300_k_w_per_m_k": 0.518, "along_x_y_and_z_at_300_k_w_per_m_k": [0.524, 0.553, 0.478], "by_temperature_w_per_m_k": {"100 K": 0.302, "150 K": 0.389, "200 K": 0.446, "250 K": 0.488, "300 K": 0.518, "400 K": 0.559, "500 K": 0.584, "600 K": 0.6}}, "dielectric_response": {"method": "Perturbation theory in r²SCAN+rVV10 by our DFT code, on a shifted 2×2×2 mesh, with the ions' part from the harmonic modes at Γ. One soft mode can dominate that part in a cell.", "known_error": "These weren't themselves checked against measurements. In 356 oxide cells both constants were a median 2% above those of a method in VASP, whose static constant erred by about 25% against measured oxides. That one was 1.6 to 1.8 times too high for five of nine films with much La or Zr, and only 0.4 to 0.6 of the four highest measured constants, those of Nb₂O₅, SrTa₂O₆, LaLuO₃ and a bismuth borate.", "electronic_dielectric_constant": 3.56, "static_dielectric_constant": 14.0, "mean_born_charges_e": {"O": -2.0, "Si": 3.63, "Te": 3.84, "Zr": 5.35}}, "run_times": ["r²SCAN+rVV10 relaxation, perturbation theory with a field and Allen–Feldman sums in our DFT code (99 atoms): 576 s on 16 vCPUs (AMD EPYC)."]}